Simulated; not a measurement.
{"formula": "Y6AuTe2", "space_group": "P-62m", "property": "orbital make-up of the electronic states", "method": {"name": "r²SCAN+rVV10, with Löwdin's projections of the states", "program": "our DFT code", "known_error": "In our tests on 61 crystals, our DFT code and VASP agreed within 0.05 eV on a centre and 1 point on a share nine times in ten, but another choice of orbitals often changes a share by 10 to 60% of itself, and typically moves a centre by 0.1 eV, or by 0.3 for an early metal's d and 0.7 for a metal's p."}, "notes": ["Our DFT code projects the states on free atoms' orbitals, made orthogonal by Löwdin's method, and our own script averages over energy, so counts and shares are approximate.", "The values leave out spin–orbit coupling."], "caution": "The crystal's structure or ground state is in some doubt; see the notes after the results.", "structure": {"cell": {"a": 8.402, "c": 4.019}, "sites": [["Y", "3f", 0.4016, 0, 0], ["Y", "3g", 0.7499, 0, 0.5], ["Au", "1a", 0, 0, 0], ["Te", "2d", "1/3", "2/3", 0.5]], "relaxed_in": "r²SCAN+rVV10", "starting_structure": "a calculated one from the Open Quantum Materials Database"}, "values": {"filled_shells": null, "shares_at_the_fermi_level_percent": null}, "ground_state": {"method": "r²SCAN+rVV10", "program": "our DFT code", "energy_above_hull_meV_per_atom": 40, "magnetic_order": "ferromagnetic", "kind_of_order_is_decided_in_this_method": false}, "notes_on_the_results": {"notes": ["A run for this analysis departs from the ground state's: a moment differs by 0.24 μB. So one of the two isn't converged, or they are in different states. For that reason its figures, which follow, don't count as the crystal's values. Filled states per atom, of the shells that this analysis covers, with their centre, and in brackets their mean energies around the 10% and the 90% mark: Y 4d, 2.2 electrons at −1.64 eV (−5.57 to −0.15); Au 5d, 9.4 electrons at −5.36 eV (−5.60 to −5.06); Te 5s, 1.6 electrons at −12.49 eV (−12.76 to −11.64); Te 5p, 4.4 electrons at −4.34 eV (−5.28 to −2.67). Energies are from the Fermi level, and states are counted down to −12 eV, or −17 for Y 4d, Te 5s and Te 5p. A shell may have gaps between its marks, and a little weight in a distant band can pull either one far out. The d shell of Y is wide enough to take in part of its neighbours' states, so its count can be too high.", "A run for this analysis departs from the ground state's: a moment differs by 0.24 μB. So one of the two isn't converged, or they are in different states. For that reason its figures, which follow, don't count as the crystal's values. States at the Fermi level, per eV and per atom of each element: Y 4d 1.200, Au 5d 0.093, Te 5s 0.007 and Te 5p 0.060. So the states there are 84% Y 4d, 1% Au 5d, 1% Te 5p and 13% in other orbitals. The d shell of Y is wide enough to take in part of its neighbours' states, so its share can be too high. All the states, of both spins, per eV and atom: 0.951 at the Fermi level. Below it they average 1.243 over 0.3 eV and 0.818 over 1.5 eV, and above it 0.837 and 0.801. Within 1.5 eV of the Fermi level, and averaged over about 0.1 eV, that density is highest (1.27) at −0.20 eV, and stays above half of that from −0.72 to +0.53 eV. It is lowest (0.42) at −1.35 eV.", "The remaining notes are on the crystal's structure and ground state.", "The crystal lies 40 meV per atom above another structure of this formula, one built by analogy with a form of Y₆AgTe₂, in space group Pnma.", "The magnetic order is undecided, since the lowest states are too close to rank with confidence. DFT often gives a metal weak moments that the real one lacks, so this one's may not be real."]}, "run_times": {"this_property": ["Our DFT code, r²SCAN+rVV10 single point with density of states, 3 runs (9 atoms, 1,296-point k-mesh for the density of states, spin-polarised): from 73 s (225 k-points) to 2.1 min (832 k-points) on 16 vCPUs, summing to 4.6 min."]}}